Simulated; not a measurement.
{"formula": "LaY3Al4", "space_group": "P4/mmm", "property": "relaxed structure and formation energy", "method": {"name": "r²SCAN", "program": "dft", "known_error": "On alloys and other crystals with few anions or none in our tests, it missed measured formation enthalpies by 0.05 eV per atom and volumes by 1.5% on average. Its competing phases and elements may have used any of our builds. Put on one zero, their energies agreed within 0.13 meV per atom in nine of ten, but about one magnetic run in fifty ended in another state."}, "notes": ["A learned potential took the relaxation's first steps, and DFT finished it. No distortion of lower symmetry was looked for, except any that an order of spins or orbitals brings, so the crystal may be unstable against one.", "The hull is built from a list of measured and predicted phases of these elements, in the same method. Most of those were relaxed by a learned potential and then loosely by DFT, which in a few left the potential's cell as it was.", "In our tests the cohesive energies of 22 transition metals missed by 0.4 eV per atom on average, and a compound carries its elements' errors in proportion.", "The states at the Fermi level are averaged over about 0.1 eV.", "A label such as Y1 counts that element's sites, in the structure's order.", "The formation energy is relative to double hcp La, hcp Y (ferromagnetic in r²SCAN, unlike the real metal; the moments lower that metal by about 40 meV per Y atom) and fcc Al.", "Our list of phases has no other structure of this formula, so none was compared."], "values": {"formation_energy_eV_per_atom": -0.413, "energy_above_hull_meV_per_atom": 63, "cohesive_energy_eV_per_atom": 4.25, "band_gap_eV": 0.0, "states_at_fermi_level_per_eV_per_atom": 0.33, "unenhanced_sommerfeld_coefficient_mJ_per_K2_per_mol_of_atoms": 0.77, "density_g_per_cm3": 4.36, "volume_Å3_per_atom": 24.47, "magnetic_order": "none", "dimensions_of_bonding": 3, "is_polar": false, "nearest_neighbours_Å": {"Y–Al": 3.11, "La–Al": 3.22}, "neighbours": {"La": "8 Al at 3.22 Å and 6 Y at 3.66 Å", "Y1": "8 Al at 3.11 Å, 4 Y at 3.66 Å and 2 La at 3.66 Å", "Y2": "8 Al at 3.22 Å, 4 La at 3.66 Å and 2 Y at 3.66 Å", "Y3": "8 Al at 3.11 Å and 6 Y at 3.66 Å", "Al": "6 Y (4 at 3.11 and 2 at 3.22 Å) and 2 La at 3.22 Å"}, "shortest_distances_of_other_pairs_Å": {"Al–Al": 3.47}, "lowest_mixture_of_other_formulas": [{"formula": "YAl", "space_group": "Pbcm", "share_of_atoms": 0.75, "formation_energy_eV_per_atom": -0.479, "structure_is_by_analogy": true}, {"formula": "LaAl", "space_group": "Cmcm", "share_of_atoms": 0.25, "formation_energy_eV_per_atom": -0.466, "structure_is_from": "the Materials Project"}], "energy_above_that_mixture_meV_per_atom": 63}, "structure": {"cell": {"a": 5.172, "c": 7.319}, "sites": [["La", "1a", 0, 0, 0], ["Y", "1b", 0, 0, 0.5], ["Y", "1c", 0.5, 0.5, 0], ["Y", "1d", 0.5, 0.5, 0.5], ["Al", "4i", 0, 0.5, 0.2628]], "relaxed_in": "r²SCAN", "before_relaxation": {"source": "a calculated one from the Alexandria database", "space_group": "P4/mmm", "cell": {"a": 5.17, "c": 7.332}, "sites": [["La", "1a", 0, 0, 0], ["Y", "1b", 0, 0, 0.5], ["Y", "1c", 0.5, 0.5, 0], ["Y", "1d", 0.5, 0.5, 0.5], ["Al", "4i", 0, 0.5, 0.2618]]}}, "notes_on_the_results": {"notes": ["No lower state came from starting with parallel spins."]}, "run_times": {"relaxation_and_ground_state": ["The learned potential PET-MAD, first guess at the structure, which DFT may not use (8 atoms): 16 s on 4 vCPUs (AMD EPYC).", "r²SCAN single point, 5 runs (8 atoms): from 6 s (245 k-points, light settings) to 11 s (245 k-points, spin-polarised, light settings) on 4 vCPUs (AMD EPYC), summing to 45 s.", "r²SCAN relaxation (8 atoms, 245 k-points, 4 steps): 12 s on 4 vCPUs (AMD EPYC).", "r²SCAN single point with band energies (8 atoms, 216 k-points, bands at 138 k-points): 7 s on 16 vCPUs (AMD EPYC).", "Together these used 6.7 vCPU-minutes."]}}